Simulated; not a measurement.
{"formula": "Sr2HoRuO6", "space_group": "P2_1/c", "property": "lattice thermal conductivity", "of": {"temperature_K": 300}, "method": {"name": "the phonons' Boltzmann equation with three-phonon, four-phonon and isotope scattering but none by spins, and wave-like tunnelling between branches, on forces from r²SCAN", "program": "Our DFT code, phono3py 4.13 and FourPhonon 1.3, with our own scripts for the force constants", "known_error": "In our test of r²SCAN near 300 K on 44 crystals that are bonded in three dimensions, it lay typically 13% above single crystals' measured values and 50% above polycrystals', and one in ten was off by a factor of 2. None of those was a metal or a magnet, or held hydrogen."}, "notes": ["The conductivity is a mean over directions, for the perfect lattice as it is at 0 K, whether or not that survives to this temperature.", "The force constants were fitted to the forces in 70 randomly displaced supercells, with Born charges found by perturbation theory in our DFT code with PBEsol+U, on the crystal as relaxed in that, with a U of 3.5 eV on Ru.", "The forces are those of the antiferromagnetic state that was calculated, at 0 K. Heat that the spins carry is left out, and so is their scattering of phonons. That scattering would lower the lattice's part, above all where the spins are disordered. In our test at 300 K, MnF₂, MnO and MnTe, and NiO and Fe₂O₃ with a U, came out at 0.7 to 1.4 times their measured conductivities, but Cr₂O₃ at 3.4 times.", "The strongest bonds set the cubic forces' share, which says little of a loosely held atom.", "The carriers' medians are weighted by the heat that each mode carries, and that of the free path needn't be the product of the other two. These medians follow whichever modes still carry the heat, so more scattering can raise them.", "Branches are counted from the lowest at each wavevector.", "The phonons' mesh has 405 wavevectors, and a listed mode's share of the heat is that of all its equivalent wavevectors together. The modes nearest Γ also stand for the longer waves that the mesh misses, so their shares, and those of the lowest frequencies, depend on the mesh.", "Tunnelling between branches is in the conductivity, and is left out of the shares of the heat and of the medians.", "The 4f levels of Ho, which scatter phonons and hold heat in a real crystal, are left out.", "The heat capacity and the diffusivity too are the vibrations' alone.", "Wavevectors q are in the reciprocal axes of the conventional cell.", "Our tests of these vibrations against measurement had no crystal with a partly filled 4f shell in the core.", "The remaining notes are on the crystal's structure and ground state.", "Ho is calculated as trivalent, with its 4f electrons held in the core, so their moment and levels are left out. Its PAW file is pslibrary's, regenerated with an added f projector that was set by agreement with VASP.", "r²SCAN can choose the wrong magnetic order, or give one to a crystal that really has none."], "caution": "The crystal's structure or ground state is in some doubt; see the notes after the results.", "structure": {"cell": {"a": 5.757, "b": 5.79, "c": 9.953, "beta": 125.02}, "sites": [["Sr", "4e", 0.2579, 0.0323, 0.7508], ["Ho", "2a", 0, 0, 0], ["Ru", "2d", 0.5, 0, 0.5], ["O", "4e", 0.1955, 0.0161, 0.2659], ["O", "4e", 0.2687, 0.7015, 0.0366], ["O", "4e", 0.3392, 0.2303, 0.038]], "relaxed_in": "r²SCAN", "starting_structure": "a measured one from the Crystallography Open Database"}, "values": {"conductivity_W_per_m_K": 3.3, "conductivity_by_axis_W_per_m_K": {"a": 3.2, "b": 3.2, "c": 3.3}, "principal_conductivities_W_per_m_K": [3.1, 3.2, 3.5], "isotopically_pure_conductivity_W_per_m_K": 3.3, "conductivity_in_100_nm_grains_W_per_m_K": 2.5, "conductivity_by_axis_within_one_100_nm_grain_W_per_m_K": {"a": 2.4, "b": 2.4, "c": 2.5}, "frequency_below_which_heat_is_carried_in_100_nm_grains_cm-1": {"50%": 71, "90%": 199}, "percent_of_heat_by_the_lowest_three_branches_in_100_nm_grains": 55, "lattice_thermal_diffusivity_mm2_per_s": 1.3, "isochoric_heat_capacity_MJ_per_m3_K": 2.49, "heat_carriers": {"median_free_path_nm": 22, "median_speed_km_per_s": 2.8, "median_lifetime_ps": 8.4, "percent_of_heat_capacity_that_carries_half_the_heat": 0.58}, "frequency_below_which_heat_is_carried_cm-1": {"50%": 60, "90%": 165}, "percent_of_heat_by_frequency_cm-1": {"0 to 50": 40, "50 to 100": 31, "100 to 150": 14, "150 to 200": 7, "200 to 250": 2, "250 to 300": 1, "over 300": 4}, "percent_of_heat_by_branch": {"1": 22, "2": 20, "3": 24, "4": 1, "5": 3, "6": 1, "7 to 60": 29}, "modes_that_carry_the_most_heat": [{"branch": 3, "at": "q = (1/9, 0, −1/5)", "equivalent_wavevectors": 2, "frequency_cm-1": 44, "speed_km_per_s": 5.8, "lifetime_ps": 22, "percent_of_heat": 3.4}, {"branch": 3, "at": "q = (0, 1/9, 0)", "equivalent_wavevectors": 2, "frequency_cm-1": 38, "speed_km_per_s": 5.7, "lifetime_ps": 24, "percent_of_heat": 3.4}, {"branch": 3, "at": "q = (1/9, 0, 0)", "equivalent_wavevectors": 2, "frequency_cm-1": 46, "speed_km_per_s": 5.6, "lifetime_ps": 21, "percent_of_heat": 3.2}, {"branch": 3, "at": "q = (0, 0, 1/5)", "equivalent_wavevectors": 2, "frequency_cm-1": 53, "speed_km_per_s": 6.1, "lifetime_ps": 16, "percent_of_heat": 3.0}, {"branch": 3, "at": "q = (0, 1/9, 1/5)", "equivalent_wavevectors": 4, "frequency_cm-1": 62, "speed_km_per_s": 5.6, "lifetime_ps": 11, "percent_of_heat": 3.0}, {"branch": 3, "at": "q = (1/9, 1/9, −1/5)", "equivalent_wavevectors": 4, "frequency_cm-1": 60, "speed_km_per_s": 5.7, "lifetime_ps": 11, "percent_of_heat": 3.0}, {"branch": 3, "at": "q = (1/9, 1/9, 0)", "equivalent_wavevectors": 4, "frequency_cm-1": 63, "speed_km_per_s": 5.7, "lifetime_ps": 8.7, "percent_of_heat": 2.3}, {"branch": 2, "at": "q = (0, 1/9, 0)", "equivalent_wavevectors": 2, "frequency_cm-1": 24, "speed_km_per_s": 3.7, "lifetime_ps": 37, "percent_of_heat": 2.1}], "heat_capacity_weighted_anharmonic_linewidth_percent_of_frequency": 2.7, "cubic_forces_at_classical_thermal_displacements_percent_of_harmonic": 15, "four_phonon_percent_of_heat_carrying_phonons_scattering": 9, "tunnelling_percent_of_conductivity": 12}, "ground_state": {"method": "r²SCAN", "program": "our DFT code", "energy_above_hull_meV_per_atom": 0, "magnetic_order_without_4f_moments": "antiferromagnetic"}, "notes_on_the_results": {"notes": ["The direction of the lowest principal value lies 16° from a.", "The conductivity would be 10% higher without four-phonon scattering, and unchanged in the relaxation-time approximation.", "Our own correction for the longest sound waves, which phono3py's mesh samples poorly, gives 15% of the conductivity.", "The grains' walls are taken to scatter every phonon. The conductivity in grains includes 0.40 W/(m K) of tunnelling, which was calculated again with the walls' scattering added to the modes' widths. The values by axis within one grain include tunnelling.", "Tunnelling isn't calculated again for the mean values without four-phonon scattering and with one isotope of each element, but is held at 0.40 W/(m K).", "By the fitted force constants, the lowest optical mode at Γ is 84 cm⁻¹, with 45% of its kinetic energy on Sr, 35% on Ho and 11% on O; and the lowest mode of the waves that double the cell, at q = (0, 0, 1/2), is 58 cm⁻¹, with 37% of its kinetic energy on Sr, 35% on Ho, 15% on O and 14% on Ru. A mode can be low because its atoms are heavy, so these shares needn't show which atom is held most loosely.", "A separate calculation of its harmonic spectrum, by frozen waves, found no imaginary mode at its own wavevectors.", "The remaining notes are on the crystal's structure and ground state.", "Without a U, the gap in r²SCAN of a compound with moments on an open d shell can be several times too narrow.", "The ground state leaves out spin–orbit coupling, which is strong on Ru, and can change or remove the moments, and with them the order and any gap."]}, "run_times": {"this_property": ["Drawing of randomly displaced supercells: 2 s on 4 vCPUs (AMD EPYC).", "Our DFT code, r²SCAN single point, 74 runs (spin-polarised): from 16 s (60 atoms, 6 k-points) to 1.8 min (100 atoms, 6 k-points) on 16 vCPUs, summing to 50 min.", "Our DFT code, PBEsol+U single point (20 atoms, 36 k-points, spin-polarised): 33 s on 4 vCPUs (AMD EPYC).", "Our DFT code, PBEsol+U single point (20 atoms, 150 k-points, spin-polarised): 40 s on 16 vCPUs (AMD EPYC).", "Our DFT code, PBEsol+U relaxation (20 atoms, 36 k-points, spin-polarised, 6 steps): 43 s on 16 vCPUs (Intel Xeon).", "Our DFT code, PBEsol+U single point with band energies, 2 runs (20 atoms, 150 k-points, spin-polarised): 33 s (bands at 29 k-points) and 51 s (bands at 147 k-points) on 16 vCPUs (AMD EPYC).", "Our DFT code, PBEsol+U DFPT permittivity and Born charges with their ground state (20 atoms, 96 k-points, 384-point k-mesh for the field's response in a reduced basis, spin-polarised): 6.2 min on 32 vCPUs (AMD EPYC).", "phono3py and FourPhonon, phonon Boltzmann transport with three-phonon scattering and randomly sampled four-phonon processes, after a fit of force constants to given forces (20 atoms, 405 three-phonon q-points): 8.7 min on 16 vCPUs (AMD EPYC).", "Together these used 20 vCPU-hours."]}}